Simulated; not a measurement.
{"formula": "VFeSb", "space_group": "F-43m", "property": "Raman spectrum", "method": {"name": "harmonic modes at Γ, from force constants by displacements in r²SCAN", "program": "The DFT code, with our own scripts for the modes and their symmetries", "known_error": "In our tests on 8 metals, half of 23 measured Raman lines were met within 2.1%, but three were 13 to 15% off."}, "notes": ["Only a few kinds of bond are examined in naming a mode's motion, so it may also stretch others.", "The lines' areas aren't calculated.", "Scattering by magnons is left out.", "The k-points can move a metal's low modes far: in our tests a denser mesh raised one by half in one metal, and made a large imaginary one real in another.", "The values leave out spin–orbit coupling.", "The remaining notes are on the crystal's structure and ground state.", "r²SCAN puts the magnetic metals Cr, Fe and Co too low in energy beside many of their compounds, so one that has been made can seem unstable, most of all where that element is among its competing phases.", "r²SCAN can give a metal moments that are too large, or that the real one lacks, and can choose the wrong order.", "r²SCAN's large moments on V made several metals' volumes over 5% too large in our tests."], "caution": "Some of these results are doubtful; see the notes after them.", "values": {"lines_allowed_by_symmetry": 2, "strongest_line_cm-1": null, "strongest_line_percent_of_area": null, "strongest_line_efficiency_1e-9_per_cm_per_sr": null, "total_efficiency_1e-9_per_cm_per_sr": null, "lines": [{"frequency_cm-1": 182, "symmetry": "T2", "kinetic_energy_and_motion": "V 77%"}, {"frequency_cm-1": 247, "symmetry": "T2", "kinetic_energy_and_motion": "Fe 63%, Sb 36%; stretches Fe–Sb"}], "optical_modes_by_where_symmetry_allows_them": {"Raman and infrared": "2T2"}}, "structure": {"cell": {"a": 5.856}, "sites": [["V", "4a", 0, 0, 0], ["Fe", "4c", 0.25, 0.25, 0.25], ["Sb", "4b", 0.5, 0.5, 0.5]], "relaxed_in": "r²SCAN", "starting_structure": "a calculated one from the Materials Project"}, "ground_state": {"method": "r²SCAN", "program": "dft", "energy_above_hull_meV_per_atom": 66, "magnetic_order": "ferrimagnetic"}, "notes_on_the_results": {"notes": ["In r²SCAN the crystal has no gap, so any laser would be in resonance.", "A separate calculation of its harmonic spectrum, by frozen waves, found no imaginary mode at its own wavevectors.", "The remaining notes are on the crystal's structure and ground state.", "Learned potentials relaxed some other structures of this formula and put them higher, and DFT didn't calculate them, so one may still be lower."]}, "run_times": {"this_property": ["r²SCAN finite-difference Γ-point phonons with their ground state (3 atoms, 16×16×16 k-mesh, spin-polarised): 1.9 min on 16 vCPUs (AMD EPYC)."]}}